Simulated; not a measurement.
{"property": "XPS core-level shifts at a defect", "host": "zinc-blende AlAs", "formula": "AlAs", "space_group": "F-43m", "defect": "Si on a site of Al next to a vacancy of As", "symbol": "Si_Al–v_As(0)", "charge": 0, "series": ["Core-level shifts of Si in zinc-blende AlAs", "Core-level shifts of the host's atoms around a guest on a site of Al next to a vacancy of As in zinc-blende AlAs"], "method": "Every value is calculated by DFT, and not measured, in the plane-wave PAW program VASP 6.6.1. The cell has 216 sites, on a lattice from r²SCAN in our DFT code, with one mean-value k-point, a cutoff of 320 eV and the PAW files Al_GW, As_GW and Si_GW. The start is the lowest state of this charge in an earlier search of many sites, shapes and spins, in r²SCAN and HSE06. Its relaxation is in the meta-GGA r²SCAN, as a closed shell. That state's bonds, charges and core levels are used to choose at most three atoms, within 5.5 Å of the defect. On that structure, r²SCAN, the screened hybrid HSE06 and the GGA PBEsol give each one's binding energy as the difference of two total energies (ΔSCF), without and with a whole core hole. Its electron leaves the cell, the valence electrons relax, and the atoms and the other core electrons are held. The hole has no spin, and there is no spin–orbit coupling. Such an energy holds a constant of the PAW file, so only its shift is given, from a reference in the same supercell. Our own code aligns each cell with the perfect one by its far atoms' core levels, and takes out the potential of a charged defect's images, as Kumagai and Oba's point charges (Phys. Rev. B 89, 195205) in the crystal's calculated static permittivity. Bader charges are from critic2, with the smooth valence density summed in the whole density's basins, so they can differ from all-electron ones. The warm-ups start from neutral atoms' density, which in a charged cell draws a harmless warning from VASP's mixer (BRMIX).", "definitions": "A positive shift is to a higher binding energy. It's that between two peaks of one sample, with one Fermi level, in the limit of few defects. A defect that moves the Fermi level also moves all the peaks together, which isn't counted. A charged defect's own potential is counted, with no screening by free carriers or by a nearby defect of the other sign. The initial-state part is from the Kohn–Sham core level in the ground state, and the screening part is the rest, which is negative where the electrons screen the hole better than at the reference. The final state is the one that an SCF with a closed shell reached, and there are no satellites, widths or intensities. Few atoms lie beside a dilute defect, so a shift doesn't show that its peak could be seen. A small v is a vacancy.", "lab_check": "This method missed its lab check, whose mark was a mean miss of 25%. On 36 shifts of a host's atom with one or two known bonds changed, r²SCAN's mean miss was 0.63 eV, or 56% of the measured shifts' mean size (59% in HSE06 and 52% in PBEsol). Of the 34 that were measured at 0.3 eV or more, it gave 33 the right sign and 1 almost no shift, but it gave the smaller shift of Si–H in silicon the wrong sign. All are lines of O, C, Si, Ge or As, so no metal's line was checked, and none was measured at a lone defect in a bulk crystal. They are of the same bond at a surface, at an interface or in a film, where its strain, screening and charge differ. Our shift was too large in 13 of the 14 where our defect was charged (mostly O–H), and too small in 15 of the 22 where it was neutral. On 6 shifts between two forms of a guest, mostly in heavily doped or implanted samples, r²SCAN's mean miss was 2.55 eV (89%), with every sign right. Most of that miss is from two shifts in SiO₂ between forms of opposite charge, which it made about 2.5 times too large.", "known_error": "In our tests in r²SCAN, a cell about twice as large moved 35 shifts at 16 charged defects by a mean 0.02 eV (1.5% of their mean size) and at most 0.08, and 12 shifts at 6 neutral ones by a mean 0.04 eV (6%) and at most 0.15, at a deep defect in silicon. A cutoff of 600 eV with harder PAW files for the light elements moved 20 shifts by a mean 0.01 eV (0.7%). Like atoms' core levels in the perfect cells differ by up to 0.04 eV, and mostly by under 0.01, so a shift of under 0.1 eV means little. Searching 61 defects again, with three times the random moves, found a lower state at 7 of their 183 stable charges (4%).", "notes": ["Any electrons in the empty site are counted in its neighbours' Bader charges, and can be shared out unevenly among like atoms, so only their sum is reliable.", "With one k-point, atoms that should be alike beside a deep defect in silicon can differ in their places and shifts, and the most shifted of them is the one given. This host has shown the same error.", "In our tests on a few gas molecules, the frozen core of this PAW file for Si made Si 2p shifts about 10% larger than all-electron ΔSCF's in PySCF with bonds to F or Cl, and about 20% with bonds to O.", "This PAW file for As freezes the shallow 3d shell that holds the hole, which can put its shifts off, above all beside O or F. ", "In our tests on a few gas molecules, the frozen core of this PAW file for Al put two Al 2p shifts a mean 0.15 eV (12%) off all-electron ΔSCF's in PySCF."], "lines": [{"line": "Si 2p", "atom": "Si1", "which": "the defect's own Si", "neighbours_in_r²SCAN": "3 As at 2.46 Å", "Bader_charge_in_r²SCAN_e": 0.58, "against": "the line of Si_Al(+1) in the same crystal", "note": "With the hole in the reference the far atoms feel only part of the charge that they do of a hole in the perfect crystal (72% in r²SCAN). So some charge may have fallen towards that hole, or another final state may lie close by, and this shift is less sure.", "shift_eV": {"r²SCAN": -1.65, "HSE06": -1.61, "PBEsol": -1.44}, "agreement_between_methods": "The three methods agree on the sign. They span 0.21 eV, or 13% of their mean size.", "parts_in_r²SCAN_eV": {"initial_state": -1.71, "screening": 0.06}, "alignment_and_images_included_in_r²SCAN_eV": -0.27, "reference_sites_in_r²SCAN": [{"neighbours": "4 As at 2.40 Å"}]}, {"line": "As 3d", "atom": "As5", "which": "the As whose bonds the defect changes most, or one of several such, which is on or near a site of its own, 2.5 Å from the nearest part of the defect", "neighbours_in_r²SCAN": "3 Al at 2.45 to 2.47 Å and 1 Si at 2.46 Å", "Bader_charge_in_r²SCAN_e": -1.73, "against": "the line of As in the perfect crystal", "shift_eV": {"r²SCAN": 0.01, "HSE06": 0.0, "PBEsol": 0.0}, "agreement_between_methods": "The three methods agree that it's within 0.1 eV of zero. They span 0.01 eV.", "parts_in_r²SCAN_eV": {"initial_state": 0.12, "screening": -0.11}, "alignment_and_images_included_in_r²SCAN_eV": -0.04, "reference_sites_in_r²SCAN": [{"neighbours": "4 Al at 2.46 Å", "Bader_charge_e": -1.99}]}, {"line": "Al 2p", "atom": "Al2", "which": "the Al whose bonds the defect changes most, or one of several such, which is on or near a site of its own, 2.1 Å from the nearest part of the defect", "neighbours_in_r²SCAN": "3 As at 2.47 to 2.52 Å", "Bader_charge_in_r²SCAN_e": 1.46, "against": "the line of Al in the perfect crystal", "shift_eV": {"r²SCAN": 0.04, "HSE06": 0.13, "PBEsol": 0.09}, "agreement_between_methods": "The three methods don't settle the sign, as at least one is within 0.1 eV of zero. They span 0.09 eV.", "parts_in_r²SCAN_eV": {"initial_state": 0.48, "screening": -0.44}, "alignment_and_images_included_in_r²SCAN_eV": -0.04, "reference_sites_in_r²SCAN": [{"neighbours": "4 As at 2.46 Å", "Bader_charge_e": 1.99}]}], "structure_in_r²SCAN": {"shape": "One Si lies on a 4-fold site of Al, with 3 As at 2.46 Å. A 4-fold site of As is empty, 2.27 Å from the Si.", "largest_force_eV_per_Å": 0.03, "triplet_above_the_closed_shell_at_this_structure_and_k_point_eV": 0.94, "nearest_and_most_shifted_atoms": {"columns": "atom, x, y and z (Å from the defect's middle), Bader charge (e), and initial-state shift (eV; Al 2p, As 3d and Si 2p) from its own site in the perfect crystal, or for one of the defect's own atoms from its reference", "rows": ["Si1 0.654 -0.654 0.654 +0.58 -1.71", "Al2 -1.946 1.944 0.420 +1.46 +0.48", "Al3 -1.946 -0.420 -1.943 +1.47 +0.49", "Al4 0.426 1.949 -1.948 +1.47 +0.49", "As5 2.174 0.534 2.175 -1.73 +0.12", "As6 2.177 -2.176 -0.536 -1.73 +0.12", "As7 -0.535 -2.176 2.177 -1.73 +0.12", "As8 -0.664 3.373 2.059 -1.94 +0.11", "As9 -0.663 -2.058 -3.373 -1.94 +0.11", "As10 -3.374 -2.059 -0.662 -1.94 +0.11", "As11 2.060 3.375 -0.663 -1.94 +0.11", "As12 -3.375 0.664 2.062 -1.94 +0.10", "As13 2.062 0.664 -3.375 -1.94 +0.11", "Al14 0.767 -3.550 -2.022 +1.98 -0.01", "Al15 3.550 2.022 0.768 +1.98 -0.01", "Al16 0.766 2.022 3.549 +1.98 -0.01"]}, "references": {"Si_Al(+1)": "One Si lies on a 4-fold site of Al, with 4 As at 2.40 Å."}, "primitive_cell_Å": ["2.8394 -2.8394 0.0000", "-2.8394 0.0000 -2.8393", "2.8394 2.8394 0.0000"], "supercell_matrix": [[-3, -6, -3], [-3, 0, 3], [-3, 0, -3]], "nearest_image_Å": 17}, "run_times": ["r²SCAN relaxation in VASP, with core levels and a triplet's single point, 2 runs (215 to 216 atoms): 1,202 to 1,244 s each on 16 vCPUs (AMD EPYC, Intel Xeon).", "r²SCAN relaxation of the perfect cell in VASP, with core levels (216 atoms): 472 s on 16 vCPUs (AMD EPYC).", "r²SCAN single point in VASP, and its Bader charges in critic2, 3 runs (215 to 216 atoms): 317 to 415 s each on 16 vCPUs (AMD EPYC, Intel Xeon).", "r²SCAN single points without a core hole and with each, in VASP, from a semilocal warm-up, 4 runs (215 to 216 atoms): 641 to 1,995 s each on 16 vCPUs (AMD EPYC).", "HSE06 single point without a core hole, in VASP, from a semilocal warm-up, 3 runs (215 to 216 atoms): 947 to 1,628 s each on 16 vCPUs (AMD EPYC, Intel Xeon).", "HSE06 single point with a core hole, in VASP, from a semilocal warm-up, 6 runs (215 to 216 atoms): 994 to 1,848 s each on 16 vCPUs (AMD EPYC, Intel Xeon).", "PBEsol single points without a core hole and with each, in VASP, from a semilocal warm-up, 4 runs (215 to 216 atoms): 235 to 628 s each on 16 vCPUs (AMD EPYC).", "PBEsol single point without a core hole, in VASP, from a semilocal warm-up (216 atoms): 310 s on 16 vCPUs (AMD EPYC)."]}